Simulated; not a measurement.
{"formula": "K3Y2USe6", "space_group": "C2/m", "property": "band gap", "method": {"name": "HSE06, without phonons or spin–orbit coupling", "program": "dft", "known_error": "We have no test on such magnets, and in our tests on four magnetic dioxides of actinides HSE06 missed the measured gap by 0.3 eV on average."}, "notes": ["The least direct gap is taken within one spin.", "HSE06's band edges were sought on its k-mesh, at points where the ground state's bands lie at or near their edges, and where its own levels pointed to a narrower gap. So a place that symmetry doesn't fix is usually taken from those bands, and is only rough.", "HSE06 with spin–orbit coupling isn't set up here for magnets.", "Spin–orbit coupling, which is left out, splits a partly filled f shell, and may change this gap markedly.", "Coordinates of k are in the reciprocal axes of the conventional cell.", "The remaining notes are on the crystal's structure and ground state.", "A partly filled 5f shell has several states in r²SCAN, and a calculation can end in one that is up to 0.1 eV per atom above the lowest, with another gap and another ranking of the magnetic orders.", "The ground state's moments on uranium are the spins alone, without the orbital moments that spin–orbit coupling brings. The real moments on uranium, and their order, may be quite different, or they may vanish.", "r²SCAN puts the filled 5f levels of uranium too high and the empty ones too low, so the real gap may be much wider than r²SCAN's.", "The ground state's two gaps alone don't show whether spin–orbit coupling has inverted the bands.", "r²SCAN+rVV10 can choose the wrong magnetic order, or give one to a crystal that really has none."], "caution": "The crystal's structure or ground state is in some doubt; see the notes after the results.", "structure": {"cell": {"a": 7.319, "b": 12.677, "c": 7.945, "beta": 107.89}, "sites": [["K", "2a", 0, 0, 0], ["K", "4g", 0, 0.3346, 0], ["Y", "4h", 0, 0.1668, 0.5], ["U", "2d", 0, 0.5, 0.5], ["Se", "4i", 0.2294, 0, 0.7097], ["Se", "8j", 0.2403, 0.3298, 0.71]], "relaxed_in": "r²SCAN+rVV10", "starting_structure": "a calculated one from the Alexandria database"}, "values": {"band_gap_eV": 1.17, "gap_type": "indirect", "valence_top_at": "near k = (0.65, 0, −0.52)", "conduction_bottom_at": "zone-boundary point k = (0, 1, 0)", "least_direct_gap_eV": 1.23, "least_direct_gap_at": "zone-boundary point k = (0, 1, 0)", "band_gap_with_spin_orbit_eV": null}, "ground_state": {"method": "r²SCAN+rVV10", "program": "dft", "energy_above_hull_meV_per_atom": 4, "band_gap_eV": 0.27, "band_gap_with_spin_orbit_eV": 0.12, "magnetic_order": "ferromagnetic", "kind_of_order_is_decided_in_this_method": false}, "notes_on_the_results": {"notes": ["Both edges belong to the majority spin.", "The remaining notes are on the crystal's structure and ground state.", "The magnetic order is undecided, since the lowest states are too close to rank with confidence.", "The gap depends on the order: in r²SCAN+rVV10 and on the same k-points, another state, with opposed spins and no net moment, has a gap that is 0.10 eV wider."]}, "run_times": {"this_property": ["HSE06 single point with band energies, 2 runs (12 atoms, 3×3×3 k-mesh, bands at 8 k-points, spin-polarised): 11 to 12 min each on 16 vCPUs (Intel Xeon).", "PBEsol+U single point, 2 runs (12 atoms, 8 k-points, spin-polarised): 11 to 34 s each on 4 vCPUs (Intel Xeon).", "PBEsol+U search for the lowest filling of the orbitals (12 atoms, 8 k-points, spin-polarised, light settings): 2.8 min on 4 vCPUs (Intel Xeon).", "Together these used 6.5 vCPU-hours."]}}